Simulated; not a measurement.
{"formula": "CaNiRuGa2", "space_group": "I-4m2", "property": "optical response and colour of a metal", "method": {"name": "r²SCAN", "program": "dft", "known_error": "In our tests on 21 metals, its reflectance near 633 nm missed the measured one by 4 percentage points in the median, but by 19 to 28 in copper, TiN and AuAl₂, and in an earlier test by 38 in VN."}, "notes": ["The spectrum is that of independent particles, without local fields or spin–orbit coupling. The free electrons' damping isn't calculated, but taken as 0.1 eV. The transitions between bands are smeared by 0.1 eV, and their lifetimes, which would smooth peaks and dips, are left out.", "A reflectance is a flat surface's at normal incidence, and the colour is that of its mirror reflection in daylight. They and ε are means over polarisations. The film is free-standing and has that mean ε, and the sunlight is AM1.5G. The sphere is far smaller than the wavelength, and a value for a range is a mean over photon energy.", "The lowest plasmon is taken as the first energy at which ε₁ rises through zero with an ε₂ under 2, or under 5 if that zero is sharp. The strongest peak of energy loss can lie far higher. Over 8 eV ε₁ often grazes zero, so the plasmon can be many eV wide, and another zero could have counted. Its energy hasn't been tested against measurement."], "structure": {"cell": {"a": 4.165, "c": 10.066}, "sites": [["Ca", "2a", 0, 0, 0], ["Ni", "2c", 0, 0.5, 0.25], ["Ru", "2d", 0, 0.5, 0.75], ["Ga", "4e", 0, 0, 0.3683]], "relaxed_in": "r²SCAN", "starting_structure": "a calculated one from the Alexandria database"}, "values": {"unscreened_plasma_energy_of_free_electrons_eV": 2.77, "least_unscreened_plasma_energy_over_polarisations_eV": 1.27, "polarisation_of_plasmon_and_onset": "across c", "lowest_plasmon_eV": 14.05, "interband_onset_eV": null, "reflectance_percent": {"450 nm": 49, "550 nm": 54, "633 nm": 56, "650 nm": 56}, "permittivity_at_633_nm": {"ε1": -4.9, "ε2": 18}, "interband_ε2": {"0.5 eV": 33, "0.75 eV": 30, "1 eV": 49, "1.25 eV": 38, "1.5 eV": 26, "2 eV": 17, "3 eV": 10, "5 eV": 3.8}, "plasmonic_quality_−ε1/ε2_at_633_nm": 0.27, "colour_CIELAB": {"L*": 78, "a*": 0, "b*": 5, "C*": 5}, "sunlight_absorbed_by_an_opaque_piece_percent": 43, "daylight_through_a_10_nm_film_percent": 29, "width_of_hyperbolic_range_eV": 0.0, "absorption_of_a_small_sphere_in_water_um2_per_um3": {"400 to 700 nm": 19, "700 to 1350 nm": 4.9}, "mean_interband_ε2_from_800_to_2500_nm": 36}, "ground_state": {"method": "r²SCAN", "program": "dft", "energy_above_hull_meV_per_atom": 21, "magnetic_order": "none"}, "notes_on_the_results": {"notes": ["The free electrons' plasma energy is 2.77 eV (3.3 across c and 1.3 along c). The plasmon is given for light polarised across c, where the crystal conducts best. That polarisation's ε₁ first rises through zero at 0.56 eV, but with an ε₂ of 28 that is too damped to count as a plasmon. The lowest zero that is sharp, or has little loss, is the plasmon at 14.05 eV.", "Up to 8 eV, the mean ε₂ of the transitions between bands has local peaks of 51 at 1.0 eV and 11 at 3.6 eV. For light polarised across c, the ε₂ of the transitions between bands is already over 1 at 0.3 eV, the lowest energy that is looked at, so no onset is given. A clear window, in which it stays under 1 just above the plasmon, is looked for only where the plasmon lies under 5 eV.", "At 633 nm, by axis, ε is −8.8 + 21i across c and 3.1 + 12i along c. Depending on the polarisation, it reflects 64% across c and 42% along c, a contrast of 22 points.", "Between 0.5 and 5 eV, a small sphere of it in water absorbs with its most prominent peak at 4.64 eV, where its cross-section for each volume is 92 μm² per μm³ and ε is −1.3 + 3.5i for the polarisation that absorbs most. The sphere's plasmon needs ε₁ near −3.5 and a small ε₂.", "From 1.81 eV to 3.67 eV, ε₁ is negative for one polarisation and positive for another, and that is the widest of several such stretches. But to count as hyperbolic it has to be larger in size than ε₂ in both, and no such range is 0.05 eV wide. Within that stretch it comes nearest at 3.21 eV, where ε is −2.9 + 8.2i across c and 3.2 + 9.0i along c."]}, "run_times": {"this_property": ["r²SCAN single point with independent-particle optics (5 atoms, 864 k-points, 78 bands, k·p interpolation between the k-points): 52 s on 4 vCPUs (AMD EPYC)."]}}